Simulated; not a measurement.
{"formula": "Na5P3O10·6H2O", "space_group": "P-1", "property": "electric field gradients and quadrupole couplings", "method": {"name": "r²SCAN+rVV10", "program": "dft", "known_error": "In our tests on 74 crystals, 83 quadrupole couplings of various elements lay typically 10% from the measured ones, and within 25% four times in five, though small ones can be far off."}, "notes": ["The gradients are for atoms at rest. Vzz is the tensor's principal value of largest size. A coupling is the size of eQVzz/h, for the isotope's tabulated quadrupole moment Q (Stone, IAEA, INDC(NDS)-0833, 2021). A site's number counts its element's sites in the structure's order.", "Our tests had no ²H. Where water or a CH₃, NH₃ or NH₄ group turns, a measured coupling is an average, and can be far smaller.", "The remaining notes are on the crystal's structure and ground state.", "The gap in r²SCAN+rVV10 is typically 20 to 30% too narrow, by our tests."], "caution": "Some of these results are doubtful; see the notes after them.", "structure": {"cell": {"a": 7.454, "b": 9.651, "c": 10.207, "alpha": 90.9, "beta": 94.19, "gamma": 92.61}, "sites": [["Na", "2i", 0.0519, 0.0885, 0.3636], ["Na", "2i", 0.0892, 0.4345, 0.3794], ["Na", "2i", 0.2301, 0.7403, 0.8424], ["Na", "2i", 0.4152, 0.4405, 0.6404], ["Na", "2i", 0.4261, 0.0484, 0.6479], ["H", "2i", 0.0624, 0.4896, 0.8836], ["H", "2i", 0.0904, 0.9889, 0.9036], ["H", "2i", 0.0856, 0.1023, 0.0867], ["H", "2i", 0.0952, 0.4176, 0.0895], ["H", "2i", 0.1694, 0.7454, 0.1231], ["H", "2i", 0.3389, 0.2695, 0.2491], ["H", "2i", 0.3764, 0.7353, 0.1251], ["H", "2i", 0.3916, 0.9941, 0.8993], ["H", "2i", 0.3874, 0.2217, 0.3899], ["H", "2i", 0.3847, 0.5073, 0.8914], ["H", "2i", 0.4397, 0.0923, 0.0996], ["H", "2i", 0.4313, 0.4147, 0.0975], ["P", "2i", 0.047, 0.232, 0.6466], ["P", "2i", 0.2601, 0.2463, 0.891], ["P", "2i", 0.2832, 0.7371, 0.5058], ["O", "2i", 0.0161, 0.9142, 0.859], ["O", "2i", 0.0087, 0.4369, 0.1543], ["O", "2i", 0.0653, 0.2277, 0.8045], ["O", "2i", 0.1054, 0.3733, 0.6033], ["O", "2i", 0.1321, 0.1083, 0.5907], ["O", "2i", 0.1581, 0.7443, 0.6158], ["O", "2i", 0.1663, 0.7939, 0.3728], ["O", "2i", 0.2495, 0.382, 0.9681], ["O", "2i", 0.26, 0.12, 0.9793], ["O", "2i", 0.2655, 0.7274, 0.0678], ["O", "2i", 0.2851, 0.2522, 0.3306], ["O", "2i", 0.3324, 0.592, 0.4693], ["O", "2i", 0.4021, 0.2487, 0.7931], ["O", "2i", 0.443, 0.8414, 0.52], ["O", "2i", 0.4521, 0.9285, 0.8453], ["O", "2i", 0.4601, 0.572, 0.8429]], "relaxed_in": "r²SCAN+rVV10", "starting_structure": "a calculated one from the Materials Project"}, "values": {"sites": {"Na1": {"Vzz_1e21_V_per_m2": 1.13, "asymmetry": 0.48, "Vzz_axis": "towards a neighbouring O", "isotope": "23Na", "quadrupole_coupling_size_MHz": 2.84, "highest_NQR_line_MHz": 1.47}, "Na2": {"Vzz_1e21_V_per_m2": -0.69, "asymmetry": 0.54, "Vzz_axis": "at 16° to its shortest bond (to O)", "isotope": "23Na", "quadrupole_coupling_size_MHz": 1.73, "highest_NQR_line_MHz": 0.908}, "Na3": {"Vzz_1e21_V_per_m2": -0.69, "asymmetry": 0.59, "Vzz_axis": "towards a neighbouring O", "isotope": "23Na", "quadrupole_coupling_size_MHz": 1.73, "highest_NQR_line_MHz": 0.917}, "Na4": {"Vzz_1e21_V_per_m2": 1.05, "asymmetry": 0.32, "Vzz_axis": "at 74° to its shortest bond (to O)", "isotope": "23Na", "quadrupole_coupling_size_MHz": 2.64, "highest_NQR_line_MHz": 1.34}, "Na5": {"Vzz_1e21_V_per_m2": 1.11, "asymmetry": 0.48, "Vzz_axis": "at 67° to its shortest bond (to O)", "isotope": "23Na", "quadrupole_coupling_size_MHz": 2.8, "highest_NQR_line_MHz": 1.45}, "H1": {"Vzz_1e21_V_per_m2": 3.82, "asymmetry": 0.13, "isotope": "2H", "quadrupole_coupling_size_MHz": 0.264, "highest_NQR_line_MHz": 0.207}, "H2": {"Vzz_1e21_V_per_m2": 3.7, "asymmetry": 0.14, "isotope": "2H", "quadrupole_coupling_size_MHz": 0.256, "highest_NQR_line_MHz": 0.2}, "H3": {"Vzz_1e21_V_per_m2": 3.42, "asymmetry": 0.14, "isotope": "2H", "quadrupole_coupling_size_MHz": 0.236, "highest_NQR_line_MHz": 0.185}, "H4": {"Vzz_1e21_V_per_m2": 3.49, "asymmetry": 0.14, "isotope": "2H", "quadrupole_coupling_size_MHz": 0.241, "highest_NQR_line_MHz": 0.19}, "H5": {"Vzz_1e21_V_per_m2": 4.2, "asymmetry": 0.11, "isotope": "2H", "quadrupole_coupling_size_MHz": 0.291, "highest_NQR_line_MHz": 0.226}, "H6": {"Vzz_1e21_V_per_m2": 4.42, "asymmetry": 0.1, "isotope": "2H", "quadrupole_coupling_size_MHz": 0.305, "highest_NQR_line_MHz": 0.236}, "H7": {"Vzz_1e21_V_per_m2": 3.56, "asymmetry": 0.15, "isotope": "2H", "quadrupole_coupling_size_MHz": 0.246, "highest_NQR_line_MHz": 0.193}, "H8": {"Vzz_1e21_V_per_m2": 3.5, "asymmetry": 0.14, "isotope": "2H", "quadrupole_coupling_size_MHz": 0.242, "highest_NQR_line_MHz": 0.19}, "H9": {"Vzz_1e21_V_per_m2": 2.8, "asymmetry": 0.15, "isotope": "2H", "quadrupole_coupling_size_MHz": 0.193, "highest_NQR_line_MHz": 0.152}, "H10": {"Vzz_1e21_V_per_m2": 3.29, "asymmetry": 0.15, "isotope": "2H", "quadrupole_coupling_size_MHz": 0.228, "highest_NQR_line_MHz": 0.179}, "H11": {"Vzz_1e21_V_per_m2": 3.48, "asymmetry": 0.14, "isotope": "2H", "quadrupole_coupling_size_MHz": 0.24, "highest_NQR_line_MHz": 0.189}, "H12": {"Vzz_1e21_V_per_m2": 3.52, "asymmetry": 0.15, "isotope": "2H", "quadrupole_coupling_size_MHz": 0.243, "highest_NQR_line_MHz": 0.192}, "P1": {"Vzz_1e21_V_per_m2": -6.69, "asymmetry": 0.49}, "P2": {"Vzz_1e21_V_per_m2": 6.92, "asymmetry": 0.22}, "P3": {"Vzz_1e21_V_per_m2": 8.0, "asymmetry": 0.1}, "O1": {"Vzz_1e21_V_per_m2": -13.7, "asymmetry": 0.83, "isotope": "17O", "quadrupole_coupling_size_MHz": 8.47, "highest_NQR_line_MHz": 2.3}, "O2": {"Vzz_1e21_V_per_m2": -14.0, "asymmetry": 0.82, "isotope": "17O", "quadrupole_coupling_size_MHz": 8.68, "highest_NQR_line_MHz": 2.37}, "O3": {"Vzz_1e21_V_per_m2": 12.0, "asymmetry": 0.68, "isotope": "17O", "quadrupole_coupling_size_MHz": 7.44, "highest_NQR_line_MHz": 2.08}, "O4": {"Vzz_1e21_V_per_m2": 7.99, "asymmetry": 0.18, "isotope": "17O", "quadrupole_coupling_size_MHz": 4.95, "highest_NQR_line_MHz": 1.47}, "O5": {"Vzz_1e21_V_per_m2": 8.19, "asymmetry": 0.15, "isotope": "17O", "quadrupole_coupling_size_MHz": 5.07, "highest_NQR_line_MHz": 1.52}, "O6": {"Vzz_1e21_V_per_m2": 8.07, "asymmetry": 0.23, "isotope": "17O", "quadrupole_coupling_size_MHz": 5.0, "highest_NQR_line_MHz": 1.48}, "O7": {"Vzz_1e21_V_per_m2": 11.7, "asymmetry": 0.71, "isotope": "17O", "quadrupole_coupling_size_MHz": 7.22, "highest_NQR_line_MHz": 2.01}, "O8": {"Vzz_1e21_V_per_m2": 7.72, "asymmetry": 0.12, "isotope": "17O", "quadrupole_coupling_size_MHz": 4.78, "highest_NQR_line_MHz": 1.43}, "O9": {"Vzz_1e21_V_per_m2": 7.79, "asymmetry": 0.12, "isotope": "17O", "quadrupole_coupling_size_MHz": 4.82, "highest_NQR_line_MHz": 1.44}, "O10": {"Vzz_1e21_V_per_m2": -14.3, "asymmetry": 0.83, "isotope": "17O", "quadrupole_coupling_size_MHz": 8.83, "highest_NQR_line_MHz": 2.4}, "O11": {"Vzz_1e21_V_per_m2": -13.7, "asymmetry": 0.91, "isotope": "17O", "quadrupole_coupling_size_MHz": 8.51, "highest_NQR_line_MHz": 2.28}, "O12": {"Vzz_1e21_V_per_m2": 8.03, "asymmetry": 0.25, "isotope": "17O", "quadrupole_coupling_size_MHz": 4.97, "highest_NQR_line_MHz": 1.47}, "O13": {"Vzz_1e21_V_per_m2": 8.05, "asymmetry": 0.24, "isotope": "17O", "quadrupole_coupling_size_MHz": 4.99, "highest_NQR_line_MHz": 1.48}, "O14": {"Vzz_1e21_V_per_m2": 8.07, "asymmetry": 0.32, "isotope": "17O", "quadrupole_coupling_size_MHz": 4.99, "highest_NQR_line_MHz": 1.47}, "O15": {"Vzz_1e21_V_per_m2": -13.6, "asymmetry": 0.8, "isotope": "17O", "quadrupole_coupling_size_MHz": 8.43, "highest_NQR_line_MHz": 2.3}, "O16": {"Vzz_1e21_V_per_m2": -13.9, "asymmetry": 0.75, "isotope": "17O", "quadrupole_coupling_size_MHz": 8.6, "highest_NQR_line_MHz": 2.37}}}, "ground_state": {"method": "r²SCAN+rVV10", "program": "dft", "energy_above_hull_meV_per_atom": 13, "magnetic_order": "none"}, "notes_on_the_results": {"notes": ["Where the asymmetry is near 1, Vzz's sign and axis say little."]}, "run_times": {"this_property": ["r²SCAN+rVV10 single point with electric field gradients (72 atoms, 60 k-points): 43 s on 16 vCPUs (AMD EPYC)."]}}